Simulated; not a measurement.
{"formula": "KNbOBr4", "space_group": "C2", "property": "effective masses", "method": {"name": "r²SCAN+rVV10 without spin–orbit coupling or phonons, as the bare bands' conductivity masses, averaged over each edge's carriers at 300 K", "program": "The DFT code and BoltzTraP2 26.3.1", "known_error": "In our tests against HSE06 with spin–orbit coupling, r²SCAN's mean masses were 8% off for the electrons of 12 semiconductors and 13% off for the holes of nine, which were mostly too light."}, "notes": ["The layers lie in the bc plane.", "A carrier's mass is the harmonic mean over directions.", "The distance to the next band is the least at one k-point, among the states within 0.1 eV of the edge.", "Coordinates of k are in the reciprocal axes of the conventional cell.", "The remaining notes are on the crystal's structure and ground state.", "The gap of a halide in r²SCAN+rVV10 is typically 25 to 35% too narrow, by our tests."], "caution": "Some of these results are doubtful; see the notes after them.", "values": {"electron_mass_mₑ": 2.2, "electron_masses_by_direction_mₑ": {"along c": 0.85, "along b": 7.4, "normal to the bc plane": 25}, "electron_mass_within_layers_mₑ": 1.5, "electron_density_of_states_mass_mₑ": 5.5, "effective_density_of_conduction_states_at_300_K_per_cm3": 3.3e+20, "conduction_bottom_at": "Γ", "distance_to_the_next_conduction_band_eV": 0.64, "hole_mass_mₑ": 2.9, "hole_masses_by_direction_mₑ": {"at 6° from c": 1.3, "at 6° from the normal to the bc plane": 6.5, "along b": 12}, "hole_mass_within_layers_mₑ": 2.3, "hole_density_of_states_mass_mₑ": 9.5, "effective_density_of_valence_states_at_300_K_per_cm3": 7.4e+20, "valence_top_at": "near k = (0.92, 0.36, 0)", "distance_to_the_next_valence_band_eV": 0.0}, "structure": {"cell": {"a": 13.173, "b": 4, "c": 7.527, "beta": 107.1}, "sites": [["K", "2a", 0, 0, 0], ["Nb", "2b", 0, 0.5642, 0.5], ["O", "2b", 0, 0.0046, 0.5], ["Br", "4c", 0.1412, 0.4952, 0.3326], ["Br", "4c", 0.1448, 0.4959, 0.8109]], "relaxed_in": "r²SCAN+rVV10", "starting_structure": "a calculated one, made by putting other elements into a structure from the Materials Project or the Crystallography Open Database and relaxing it with the learned potential PET-OMat"}, "ground_state": {"method": "r²SCAN+rVV10", "program": "dft", "energy_above_hull_meV_per_atom": 0, "magnetic_order": "none"}, "notes_on_the_results": {"notes": ["HSE06 puts the conduction bottom at zone-boundary point k = (1, 0, 0), so the electrons' masses may differ from these.", "With spin–orbit coupling the conduction bottom is at a point near k = (0.25, 0, 0.04), so the electrons' masses may differ from these."]}, "run_times": {"this_property": ["r²SCAN+rVV10 single point with band energies, 2 runs (7 atoms, 60 k-points): 10 s (bands at 2 k-points) and 17 s (bands at 86 k-points) on 4 vCPUs.", "r²SCAN+rVV10 single point with band energies, 4 runs (7 atoms, 60 k-points): from 8 s (bands at 261 k-points) to 13 s (bands at 320 k-points) on 16 vCPUs, summing to 43 s.", "BoltzTraP2, band interpolation and Boltzmann transport (7 atoms, 6 bands, 607 irreducible k-points): 12 s on 4 vCPUs (AMD EPYC).", "Together these used 14 vCPU-minutes."]}}